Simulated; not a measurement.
{"formula": "BaIr2", "space_group": "P6/mmm", "property": "Mössbauer parameters", "of": {"nucleus": "193Ir"}, "method": {"name": "r²SCAN", "program": "dft", "known_error": "These runs use's own PAW data, which differ from the ground state's."}, "notes": ["Spin–orbit coupling is left out, which can move the gradients at and beside Ir. In our tests it moved some heavy elements' by next to nothing, and Bi's in Bi₂Se₃ by over half."], "caution": "The crystal's structure or ground state is in some doubt; see the notes after the results.", "values": {"sites": {"Ir": {"isomer_shift_mm_per_s": 2.71, "quadrupole_splitting_mm_per_s": 2.69, "Vzz_1e21_V_per_m2": 16.2, "asymmetry": 0.67, "Vzz_axis": "along c"}}}, "structure": {"cell": {"a": 4.232, "c": 5.011}, "sites": [["Ba", "1a", 0, 0, 0], ["Ir", "2d", "1/3", "2/3", 0.5]], "relaxed_in": "r²SCAN", "starting_structure": "a calculated one from the Alexandria database"}, "ground_state": {"method": "r²SCAN", "program": "dft", "energy_above_hull_meV_per_atom": 198, "magnetic_order": "none", "kind_of_order_is_decided_in_this_method": null}, "notes_on_the_results": {"notes": ["The parameters are for atoms at rest. Velocities are for the γ ray of 73 keV. The splitting has the sign of eQVzz, for the ground level's tabulated quadrupole moment Q of +751 mb (Stone, IAEA, INDC(NDS)-0833, 2021).", "By Löwdin's projections in the DFT code, Ir's d orbitals hold 7.88 electrons, and dxy + dx²−y² − (dxz + dyz)/2 − dz² is −0.26, with z along the axis of Vzz. These counts move charge from anions to cations, so they compare only between sites with like neighbours, and to about 0.03 electron. A positive imbalance makes Vzz more positive, but uneven p orbitals, which aren't counted, often outweigh it.", "The isomer shift is against Ir metal, from the density at the nucleus by a straight line that is fitted to the measured shifts of 7 sites. So few sites make the known error itself unsure, and five of them are complex ions, which we calculated in salts of our own choice.", "The remaining notes are on the crystal's structure and ground state.", "The crystal lies 198 meV per atom above another structure of this formula, one built by analogy with a form of BaIrP, in space group P4_332.", "In its magnetic order, a distortion strains the crystal by up to 2.6% and shifts atoms by up to 0.08 Å, which is averaged out in the structure that is given.", "We don't give a verdict on whether the magnetic order is decided, which is in doubt."]}, "run_times": {"this_property": ["r²SCAN single point with electric field gradients (6 atoms, 2,496 k-points): 2.2 min on 4 vCPUs (Intel Xeon).", "r²SCAN single point with electric field gradients on a coarser k-mesh as a check (6 atoms, 1,188 k-points): 23 s on 4 vCPUs (Intel Xeon).", "r²SCAN single point (6 atoms, 1,664 k-points): 11 s on 16 vCPUs (AMD EPYC).", "Together these used 13 vCPU-minutes."]}}